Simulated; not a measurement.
{"series": "The residual resistivity of Ru (hcp) with Ni on sites of Ru", "what_changes": "their number", "about": "These values are gathered from the members' own records, and the series may have further members that aren't given here. A pair of members is compared in the methods that have both. The methods disagree on it if two put it in opposite orders, each by more than any stated margin, and it's otherwise too close to tell if one is within that margin. Signs are counted likewise. A percentage is null where the mean size is within the margin. Agreement between methods doesn't show that they're right.", "quantities": [{"quantity": "the residual resistivity, in µΩ·cm", "methods_and_checks": ["The Kubo–Greenwood formula on plane-wave DFT in VASP, with our own extrapolation from an added scattering rate η to none, in three random supercells of about 200 sites, with their atoms at rest after relaxations by a learned potential and then PBEsol. The cells' scatter leaves a value unsure by several per cent or more, in all the methods alike, so close members' order is unsure. We didn't calculate whether a crystal would hold so much disorder. We compared about 680 of our results with about 3 defects for each 100 sites, in PBEsol, with the dilute limit by another method and program, which they needn't match exactly. In hosts with ample carriers, about 530 defects with no spin gave a median of 0.99 times that limit, with four fifths between 0.78 and 1.22 times, and all between 0.3 and 2.5. Another 70 weak scatterers, whose limit is under 5 µΩ·cm, gave 0.8 to 2.3 times, and 34 that were run with spin 0.2 to 1.9. In semimetals and other hosts with few carriers, 46 gave 0.1 to 3.3 times. That leaves out the cases that we call unresolved and ten whose guests lay in another place, and no larger amount was compared. The functionals share these errors, so their spread is no bound on them. This method narrowly passed its lab check on crystals. r²SCAN (or PBEsol, for three with moments) was off by a factor of 1.32 on average, where our limit for passing is 1.35, against the measured residual resistivities of 21 crystals with 2 to 26% of vacancies or solutes. It gave 0.6 to 1.3 times the measured value, but 3.5 times for one nitride whose perfect crystal is unstable. It put in the right order all ten pairs that differ only in amount, and whose measured values differ by over 20%. None had interstitials or exchanged atoms, and none was of NiAl, TiN, Ru, Mo, Rh or Ir."], "members": [{"member": "3.1 for each 100 of all its sites", "r²SCAN": 7.7, "PBEsol": 7.6, "LDA": 7.6}, {"member": "12.0 for each 100 of all its sites", "r²SCAN": 28.4, "PBEsol": 29.1, "LDA": 28.4}], "agreement": {"margin": 2.0, "all methods": {"on_each_member's_sign": {"agree": 2, "disagree": 0}, "on_each_pair's_order": {"agree": 1, "disagree": 0}}, "PBEsol against r²SCAN": {"on_each_member's_sign": {"agree": 2, "disagree": 0}, "on_each_pair's_order": {"agree": 1, "disagree": 0}, "mean_difference": 0.3, "mean_absolute_difference_as_percent_of_the_mean_size": 2.2, "mean_absolute_difference_in_changes_between_members_as_percent_of_their_mean_size": 3.9}, "LDA against r²SCAN": {"on_each_member's_sign": {"agree": 2, "disagree": 0}, "on_each_pair's_order": {"agree": 1, "disagree": 0}, "mean_difference": -0.05, "mean_absolute_difference_as_percent_of_the_mean_size": 0.3, "mean_absolute_difference_in_changes_between_members_as_percent_of_their_mean_size": 0.5}}}]}